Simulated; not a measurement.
{"film": "Ni2Al3", "face": "Ni₂Al₃(10-11)", "precursor": "Ni(CH2CHCH2)2", "co_reactants": ["AlI3", "H2"], "about": "A calculated cycle of thermal atomic layer deposition (ALD), in growth on one face of the film itself, so it says nothing of nucleation on another material. Its values are calculated, and use a measurement only where they say so. The precursor and the process may never have been tried, and volatility wasn't calculated. * marks an adsorbed species, (g) a gas and (s) a solid. Formulas show which atoms are joined, and no multiple bonds.", "caveat": "In rev-vdW-DF2's tests of this slab with Cl, CO and an adatom, a finer k-mesh than the energies' moved an energy of adsorption by up to 0.01 eV (0.9%), a wider cell (where the site was the same) by 0.01 eV (0.9%), and more held layers by 0.04 eV (2.9%), where the percentages are of those energies' mean size.", "series": ["Thermal ALD on Ni₂Al₃(10-11) with AlI3 and then H2, in which the metal's precursor changes", "Thermal ALD on Ni₂Al₃(10-11) from Ni(CH2CHCH2)2, in which the co-reactant changes", "Thermal ALD from Ni(CH2CHCH2)2 and AlI3 and then H2, in which the film or its face changes"], "conditions": "Ni(CH2CHCH2)2 at 10 Pa for 2 s, then AlI3 at 100 Pa for 10 s, then H2 at 100 Pa for 10 s, each followed by 5 s in vacuum. Single AlI3 units are in equilibrium with larger molecules, which are taken to land as such units with no barrier.", "method": {"slab": "The slab was cut from the crystal at rev-vdW-DF2's lattice (a = 4.023, c = 4.895 Å), and is 8.5 Å thick, with its lowest 56% of atoms held and Al outermost. In rev-vdW-DF2 it had the lowest surface energy of 27 endings of 9 low-index faces that aren't polar, each in its smallest cell, at chemical potentials midway between those of the film's equilibria with its two neighbouring solids.", "dft": "Plane-wave PAW DFT in our DFT code. Each adsorbed fragment and each step was calculated alone on a slab about 11 to 14 Å wide. Learned potentials proposed poses and paths, and rev-vdW-DF2 gave the structures and the adsorbates' harmonic vibrations. r²SCAN+rVV10, optB88-vdW and RPBE are single points on those. optB88-vdW is close kin to rev-vdW-DF2, so their agreement shows little. RPBE has no dispersion, and can leave a molecule unbound on those structures, which acts as a false barrier to its landing, so its kinetics means little for bulky precursors.", "network": "The steps were listed by rule: the loss of each ligand, the scissions of small fragments, chosen transfers of H and of ligands, and the ways to volatile products. A step outside that list may be faster. A metal complex or silane that any of our cycles doses is taken only in the pose in which it lands, even where a step makes it on the face. Some have a form that is lower by 0.2 to about 2 eV, so such a step can be far too slow. A larger ligand breaks down only by the one or two routes that a rough search with the learned potential PET-MAD found easiest, and takes H in one order. That choice matters: for one Ru precursor, adding other cycles' carbon fragments cut the growth 7 to 600 times, and the precursor's own deposition thousands of times. The co-reactant by itself runs on all this cycle's steps, which depend on the precursor's ligands, so its own deposit, and whether growth counts as self-limited, can differ greatly between cycles on one face.", "rates": "Harmonic transition-state theory, on the adsorbates' own modes less a saddle's lowest, with those under 50 cm⁻¹ raised to that, and ideal gases with their full entropy. There's no tunnelling, and equivalent paths count once. Diffusion and a molecule's landing in its adsorbed state are assumed to have no barrier. An atom joins or leaves a solid, with no barrier, as a bare adatom. On a flat face a lone one usually lies well above the solid, so the last ligand may leave more easily at a real step or island. A metal atom can also do so with one of the face's O, as at a kink, and in a further run with one halogen. Either can give etching, which may or may not be real. Where DFT's layers of a compound film's own elements, or of Al or Zn, gather into islands, atoms also pass straight between those and the solids, which can speed etching as well as growth, though a step's values are a lone adatom's. Other atoms first have to leave theirs.", "simulation": "Our own mean-field rate equations, with 15 sites a nm² and nothing fitted to measurements, ran from the clean face for up to 100 cycles. Residues can go on building up for thousands, so even a growth that isn't marked as still changing may later fall, or stop. By-products never return, one with a metal, Si or B but no C or H leaves no faster than its vapour pressure in that functional allows (where it isn't also a reactant, and the calculated solids and 100 Pa of O2 can make it up; RPBE's is often many powers of ten above the others', and can give false etching), and the face keeps its structure. In a cycle, residues stay on top and block the face, and a solid that their chemical potentials favour is only noted. The precursor was also run by itself, on the steps that all its cycles on this face share, and once more with its metal's carbides, nitrides, oxides and phosphides free to grow and one atomic layer of the film within reach. Any carbon of its own can also become graphite, with no barrier, in a third such run, and in no other. In those three its own O, and its N except on a nitride, are crowded as its other fragments are. No other solid has a surface of its own, so the model can miss the growth of an oxide that ends a real window. The cycles ended sooner only where they repeated exactly, or were very slow to integrate. Any others are marked as still changing if their deposit varied by over 5% plus 0.005 atoms a nm² in the last 30, unless they swing. A swing's mean can depend on the time steps. The metal and each calculated compound of the film's two elements can grow, with no barrier to nucleation or to mixing, though a bare metal atom reaches a compound only through its pure solid, and one atomic layer of the earlier film can react in each cycle, or in the whole of a reactant's run by itself. Many windows rest on that depth. Bare foreign adatoms that are under 1e-20 a site name no solid, unless the face also holds islands of them, or bare carbon chains.", "crowding": "A fragment's binding weakens as in DFT's layers of it, or of one with the same two or more atoms other than H, and steeply beyond the densest, which a small cell can make too sharp for a large ligand. Any other, and NH3, is raised by the layer's spreading pressure times its van der Waals footprint, and if it's volatile by at most its binding. Any attraction in DFT's layers is left out, unless single atoms gather into islands. A gas with a calculated vapour pressure counts as volatile above 1e-4 Pa, a sharp switch that can itself start or stop the growth. Only this cycle's own layers lend their curves, so another cycle on this face may crowd the same fragment differently. A molecule that may lie on top of the layer takes almost no room, so one that evaporates slowly can pile up past a layer. A metal complex's saddle is raised as its reactants are, and any other by the mean of its two sides. There are no hydrogen bonds between unlike species, so NH3 and H2O are hindered too much. In 5678 of our rev-vdW-DF2 calculations of a fragment or a saddle in a layer of another, made after this rule was chosen, the mean rise was 0.52 eV, and 0.80 eV by this rule, whose mean error was 0.50 eV (77% of the rises' mean size). 40% of those layers were of O, CO, Cl or F, and 75% on pure metals. A full layer can jam, since a step's products need their whole size in it, which can give a false lack of growth. Growth can be very sensitive to those sizes: making one residue 7% smaller cut one cycle's a hundredfold, and giving fragments that differ only in H their own sizes, in place of one, moved some onsets by over 200 K, in several functionals alike. The model also assumes that H crowds only H, that bare metal atoms crowd only each other, that a co-reactant's own O, N, halogen, Si, B, Al or Zn species crowd only each other (but for O beside a halide or oxide precursor), and that all the rest crowd each other. In DFT's layers those groups do crowd each other. The assumption stands in for a real layer's defects and for reactions on top of it, so the groups' amounts can add up to more than a real face holds. One further run has a single group. Where a layer was calculated in two cells, and its lone fragment binds more strongly in the wider one than in the narrower, that gain is left out, as is any smaller repulsion."}, "checks_against_measurements": ["This model missed our pass mark against published processes (70% of each outcome right, and temperatures within 50 K, better than guessing their median and 75% in order). So did an earlier version, whose cases guided its changes. It ran at its own doses, on flat faces, and is fitted to no case, but wasn't built blind to any. Growth counted, self-limited or not, at any temperature that the paper tried, unless one foreign solid stayed favoured. The figures are rev-vdW-DF2's. Its new cases are too few for a pass. Of 6 processes that grew the metal, it grew it in 3, but all of those are just old cases with one more dose. In 6 that grew an oxide or a nitride, it grew no metal, but nothing else either. For 7 precursors, its temperatures of decomposition were a mean 219 K from the published ones (42% of the absolute temperature; +162 K with its sign), or 120 K (23%; +40 K) if their carbon can become graphite, against 85 K for guessing their median. Many of the published ones are only upper bounds, and one is disputed. On the old cases, which are no test of the changes, it grew the metal in 19 of the 24 that did (RPBE in 4, and rev-vdW-DF2 in 2 if every adsorbate crowds every other), and wrongly in 3 of the 11 that didn't. It was off by 78 K (16%; +58 K) in 18 lowest reported temperatures of growth, against 47 K for guessing, and by 267 K (50%; +255 K) in 8 of decomposition, or 126 K (24%; +37 K) with graphite, against 86 K. Temperatures outside 50 to 650 °C count as those ends, and without graphite 9 of the 15 precursors didn't decompose below 650 °C. Most of the processes that grew the metal burn the ligands of Ru, Rh or Ir, and none confirms the model's growth from a chloride, or of a silicide or an aluminide.", "The model also missed our pass mark on published processes for Co, Cu, Ni, Pt, W and four nitrides, with no silicide or aluminide among them. They were listed beforehand, but the model was then changed after runs on closely related cycles, and a few weren't calculated. In rev-vdW-DF2 it grew the metal in 13 of 15 that did (7 if every adsorbate crowds every other, and 4 in RPBE), though two of those were only a Cu precursor's own decomposition. The count stayed at 13 until more of nitrogen's steps were added, which made it 14, but that came after these results had been seen, so the gain is no test. It grew the metal in just 2 of 12 more that had been set aside as poorer tests. It grew a conducting nitride in 2 of 10 that did, and only from 450 °C. Of 28 that gave an oxide, another nitride or nothing, it wrongly grew the conductor in 11 (4 with that crowding), and nothing in 14. With O₂ or O₃ as the only co-reactant, all 12 processes of Co, Cu, Ni and W really gave oxides, but it gave the metal in 7. It was off by a mean 122 K (23% of the absolute temperature; +89 K with its sign) in 11 lowest reported temperatures of growth, most of all on the nitrides, against 79 K for guessing their median. In 11 temperatures of decomposition, many only bounds and none on Cu or Ni, it was off by 264 K (51%; +264 K), or 135 K (26%; +84 K) with graphite, against 66 K. Those figures count as 650 °C the 2 that didn't grow below that, and the 7 that didn't decompose (1 with graphite).", "Against the tabulated enthalpies of 26 whole reactions of 12 precursors (halides, carbonyls and RuO₄), for each molecule of precursor, the mean absolute error was 1.57 eV (47% of the mean size) in rev-vdW-DF2, 1.59 (47%) in r²SCAN+rVV10, 1.94 (57%) in optB88-vdW and 1.76 (52%) in RPBE. Every one was too far uphill in every method, so the methods' spread doesn't show this error. VASP repeated three of them in all but RPBE, and was a further 0.05 to 0.36 eV uphill (2% to 13% of the error). In rev-vdW-DF2, 93 differences between them of over 0.3 eV (5.1 on average) were 15% off, and 95% had the right sign. So rev-vdW-DF2 missed our pass mark (0.5 eV and 15%). For 3 that burn two precursors' ligands, the mean absolute error was 5.53 eV (8.9% of the mean size) in rev-vdW-DF2, 4.46 (7.1%) in r²SCAN+rVV10, 5.67 (9.1%) in optB88-vdW and 4.88 (7.8%) in RPBE. So rev-vdW-DF2 missed our pass mark (the same).", "Against 15 barriers of small molecules on Ru, Rh, Ir and NiAl, derived from measurements (three are those of functionals that match molecular beams, one of them RPBE), the mean absolute error was 0.41 eV (46% of the mean size) in rev-vdW-DF2, 0.50 (55%) in r²SCAN+rVV10, 0.35 (39%) in optB88-vdW and 0.16 (18%) in RPBE. On average rev-vdW-DF2 put the 7 from the gas 0.56 eV (77%) too low, the 5 splittings on the surface 0.29 eV (31%) too low and the 3 recombinations 0.28 eV (22%) too high. In rev-vdW-DF2, 29 differences between them of over 0.2 eV (0.87 on average) were 58% off, and 86% had the right sign. So rev-vdW-DF2 missed our pass mark (0.2 eV and 25%, with differences under 50% off and 85% right in sign). RPBE met it. Trends between faces are barely tested. No measured case had a halogen, a precursor or a large ligand, or was on Mo or a silicide.", "Against 9 binding energies of H, O and small molecules on Ru, Rh and Ir, derived from measurements, the mean absolute error was 0.33 eV (29% of the mean size) in rev-vdW-DF2, 0.49 (43%) in r²SCAN+rVV10, 0.33 (29%) in optB88-vdW and 0.29 (25%) in RPBE. In rev-vdW-DF2, all of them were too strong. RPBE's error is mostly that of NH₃ and two alkanes, which it binds too weakly or not at all. In rev-vdW-DF2, 7 differences between them of over 0.2 eV (0.61 on average) were 25% off, and 100% had the right sign. So rev-vdW-DF2 missed our pass mark (0.2 eV and 25%, with differences under 50% off and 85% right in sign). Trends between faces are barely tested. No measured case had a halogen, a precursor or a large ligand, or was on Mo or a compound."], "this_network": {"fragments": 50, "steps": {"with a saddle": 69, "dropped, since a fragment of theirs falls apart by itself": 1, "left out for want of a value": 1}, "layers": 10, "left_out": ["AlI* + H* → Al* + HI*"]}, "how_steps_are_given": "Each functional's list is the reaction energy and the barrier (electronic, in eV), and log10 of the rate constant per second at 200, 300 and 400 °C. All are for the bare face, and count from reactants that lie apart, so crowding changes them. A rate is the constant times each reactant's coverage, and a landing's is for one site at its dose's pressure. The bonds and the prefactor are rev-vdW-DF2's, and the prefactor goes with the electronic barrier at 300 °C. The lists of fastest steps rank only scissions, chosen transfers and desorption, and not additions or most other reverse steps, which may be faster.", "cycle": {"simulation": "rev-vdW-DF2's at 400 °C", "outcome": "self-limited growth, off the film's composition, with solid C favoured", "its last cycle's balance for each Ni atom, to two figures, without traces but with side reactions, which an endless supply of gas can make huge": "Ni(CH2CHCH2)2(g) + 0.059 AlI3(g) → 0.058 Ni3Al(s) + 0.82 Ni(s) + 2.1 C2H2(g) + 0.2 H2(g) + 0.066 I2(g) + 1.6 CH3(g) + 0.13 CH4(g)", "route": "One closed route along that cycle's net flows, for one unit of Ni. Others run beside it, so its net reaction needn't be the balance. On balance this route takes up no AlI3 and H2.", "net": {"reaction": "Ni(CH2CHCH2)2(g) → Ni(s) + 2 C2H2(g) + 2 CH3(g)", "electronic energy, and free energy at 200, 300 and 400 °C with each gas at 1 bar, in eV": {"rev-vdW-DF2": [6.62, 3.91, 3.42, 2.93], "r²SCAN+rVV10": [6.44, 3.73, 3.25, 2.76], "optB88-vdW": [6.42, 3.71, 3.22, 2.73], "RPBE": [6.06, 3.35, 2.86, 2.38]}, "agreement": "The functionals agree on the sign at 300 °C, where they differ by up to 0.56 eV, or 18% of its mean size.", "by_other_methods": {"about": "Enthalpy at 298 K, partly from measurement. The gases and the solid's free atoms are in each method, in Gaussians, with rev-vdW-DF2's vibrations. The atoms condense by their elements' measured enthalpies of sublimation (CRC Handbook, 2000), and a compound forms from its elements in rev-vdW-DF2. It has no spin–orbit coupling, whose lowering of a heavy atom would put deposition further downhill. No rate or simulation uses it. Against the tabulated enthalpies of 12 reductions of gaseous halides and oxides by H₂, the mean absolute error was 0.46 eV (20% of the mean size) in ωB97M-V, 0.55 (23%) in ωB97M(2) and 0.35 (15%) in CCSD(T). So ωB97M-V missed our pass mark (0.5 eV and 15%). On the 26 reactions by which the slabs' methods were checked, the mean absolute error was 0.72 eV (21% of the mean size) in ωB97M-V, 0.85 (25%) in ωB97M(2) and 0.32 (9.4%) in CCSD(T). On the 3 that burn ligands, the mean absolute error was 1.68 eV (2.7% of the mean size) in ωB97M-V, 1.68 (2.7%) in ωB97M(2) and 0.32 (2.1%) in CCSD(T) (on the 1 that gave a value). No scored case had Rh or Ir. The double hybrid ωB97M(2) can break down on Ni and Co complexes: it gives 4.0 eV for Ni(CO)4 → Ni + 4 CO, over twice CCSD(T)'s 1.9. No scored case had Co.", "enthalpy_at_25_°C_eV": {"CCSD(T)": 5.97, "ωB97M-V": 5.3, "ωB97M(2)": 7.05}}}, "doses": [{"dose": "Ni(CH2CHCH2)2", "sum": "Ni(CH2CHCH2)2(g) → Ni(s) + 2 CHCHCH* + 2 H2(g)", "steps": [{"step": "Ni(CH2CHCH2)2(g) → Ni(CH2CHCH2)2*", "rev-vdW-DF2": [-3.34, 0.0, 3.8, 3.8, 3.8], "r²SCAN+rVV10": [-3.45, 0.0, 3.8, 3.8, 3.8], "optB88-vdW": [-3.48, 0.0, 3.8, 3.8, 3.8], "RPBE": [-2.15, 0.0, 3.8, 3.8, 3.8]}, {"step": "Ni(CH2CHCH2)2* → Ni(CH2CHCH2)* + CH2CHCH2*", "rev-vdW-DF2": [-0.89, 0.23, 10.1, 10.5, 10.8], "r²SCAN+rVV10": [-0.94, 0.25, 9.9, 10.4, 10.7], "optB88-vdW": [-0.88, 0.21, 10.3, 10.7, 11.0], "RPBE": [-0.97, 0.18, 10.6, 11.0, 11.2], "bonds_at_the_saddle": "Ni–C 2.78 Å", "log10_prefactor": 12.6}, {"step": "Ni(CH2CHCH2)* → Ni(CH2CHCH)* + H*", "times": "2", "rev-vdW-DF2": [0.05, 1.01, 3.4, 5.0, 6.1], "r²SCAN+rVV10": [0.13, 1.09, 2.7, 4.3, 5.6], "optB88-vdW": [-0.06, 1.03, 3.3, 4.9, 6.0], "RPBE": [0.15, 1.17, 1.7, 3.6, 4.9], "bonds_at_the_saddle": "C–H 1.66 Å", "log10_prefactor": 13.9}, {"step": "Ni(CH2CHCH)* → Ni* + CH2CHCH*", "times": "2", "rev-vdW-DF2": [0.16, 0.52, 7.4, 8.4, 9.0], "r²SCAN+rVV10": [0.29, 0.6, 6.5, 7.6, 8.4], "optB88-vdW": [0.13, 0.51, 7.5, 8.4, 9.1], "RPBE": [0.14, 0.53, 7.2, 8.2, 8.9], "bonds_at_the_saddle": "Ni–C 2.54 Å", "log10_prefactor": 12.9}, {"step": "Ni* + CH2CHCH2* → Ni(CH2CHCH2)*", "rev-vdW-DF2": [-0.06, 0.79, 5.0, 6.5, 7.6], "r²SCAN+rVV10": [-0.36, 0.75, 5.3, 6.8, 7.9], "optB88-vdW": [0.05, 0.79, 4.9, 6.5, 7.6], "RPBE": [-0.15, 0.72, 5.7, 7.1, 8.1], "bonds_at_the_saddle": "Ni–C 3.35 Å", "log10_prefactor": 13.5}, {"step": "CH2CHCH* → CHCHCH* + H*", "times": "2", "rev-vdW-DF2": [-0.25, 1.1, 3.0, 4.8, 6.1], "r²SCAN+rVV10": [-0.31, 1.26, 1.3, 3.4, 4.9], "optB88-vdW": [-0.31, 1.07, 3.4, 5.1, 6.3], "RPBE": [-0.08, 1.21, 1.9, 3.9, 5.3], "bonds_at_the_saddle": "C–H 1.71 Å", "log10_prefactor": 14.5}, {"step": "2 H* → H2*", "times": "2", "rev-vdW-DF2": [0.8, 1.05, 2.4, 4.2, 5.6], "r²SCAN+rVV10": [0.92, 1.19, 0.9, 3.0, 4.5], "optB88-vdW": [0.87, 1.13, 1.5, 3.5, 5.0], "RPBE": [0.73, 1.05, 2.3, 4.2, 5.6], "bonds_at_the_saddle": "H–H 0.92 Å", "log10_prefactor": 13.4}, {"step": "H2* → H2(g)", "times": "2", "rev-vdW-DF2": [0.05, 0.05, 11.5, 11.4, 11.3], "r²SCAN+rVV10": [0.05, 0.05, 11.5, 11.4, 11.3], "optB88-vdW": [0.06, 0.06, 11.3, 11.3, 11.2], "RPBE": [-0.01, 0.0, 12.1, 11.9, 11.8], "log10_prefactor": 11.8}, {"step": "Ni* → Ni(s)", "reaction_energy_eV": {"rev-vdW-DF2": 0.06, "r²SCAN+rVV10": -0.2, "optB88-vdW": 0.13, "RPBE": 0.2}}]}, {"dose": "AlI3", "sum": "2 CHCHCH* → 2 C2H2(g) + 2 CH*", "steps": [{"step": "CHCHCH* → C2H2* + CH*", "times": "2", "rev-vdW-DF2": [-0.68, 1.5, -2.2, 0.4, 2.3], "r²SCAN+rVV10": [-0.83, 1.53, -2.5, 0.2, 2.1], "optB88-vdW": [-0.72, 1.53, -2.5, 0.2, 2.1], "RPBE": [-0.59, 1.53, -2.5, 0.2, 2.1], "bonds_at_the_saddle": "C–C 1.85 Å", "log10_prefactor": 13.6}, {"step": "C2H2* → C2H2(g)", "times": "2", "rev-vdW-DF2": [2.91, 2.91, -13.5, -8.2, -4.4], "r²SCAN+rVV10": [3.1, 3.1, -15.5, -9.8, -5.8], "optB88-vdW": [2.95, 2.95, -13.9, -8.5, -4.7], "RPBE": [2.28, 2.28, -6.8, -2.7, 0.2], "log10_prefactor": 17.4}]}, {"dose": "H2", "sum": "2 H2(g) + 2 CH* → 2 CH3(g)", "steps": [{"step": "H2(g) → H2*", "times": "2", "rev-vdW-DF2": [-0.05, 0.0, 5.8, 5.7, 5.7], "r²SCAN+rVV10": [-0.05, 0.0, 5.8, 5.7, 5.7], "optB88-vdW": [-0.06, 0.0, 5.8, 5.7, 5.7], "RPBE": [0.01, 0.01, 5.8, 5.7, 5.7]}, {"step": "H2* → 2 H*", "times": "2", "rev-vdW-DF2": [-0.8, 0.24, 8.2, 8.4, 8.6], "r²SCAN+rVV10": [-0.92, 0.27, 7.9, 8.2, 8.4], "optB88-vdW": [-0.87, 0.26, 8.0, 8.3, 8.5], "RPBE": [-0.73, 0.32, 7.3, 7.7, 8.0], "bonds_at_the_saddle": "H–H 0.92 Å", "log10_prefactor": 10.6}, {"step": "CH* + H* → CH2*", "times": "2", "rev-vdW-DF2": [0.58, 1.8, -5.9, -2.6, -0.2], "r²SCAN+rVV10": [0.78, 1.95, -7.5, -3.9, -1.3], "optB88-vdW": [0.6, 1.87, -6.7, -3.2, -0.8], "RPBE": [0.43, 1.81, -6.0, -2.7, -0.3], "bonds_at_the_saddle": "C–H 1.60 Å", "log10_prefactor": 13.3}, {"step": "CH2* + H* → CH3*", "times": "2", "rev-vdW-DF2": [0.02, 1.46, -2.2, 0.4, 2.3], "r²SCAN+rVV10": [0.0, 1.55, -3.2, -0.3, 1.6], "optB88-vdW": [0.07, 1.56, -3.2, -0.4, 1.6], "RPBE": [-0.02, 1.48, -2.5, 0.3, 2.2], "bonds_at_the_saddle": "C–H 1.63 Å", "log10_prefactor": 13.3}, {"step": "CH3* → CH3(g)", "times": "2", "rev-vdW-DF2": [2.63, 2.63, -11.2, -6.5, -3.3], "r²SCAN+rVV10": [2.53, 2.53, -10.2, -5.7, -2.6], "optB88-vdW": [2.64, 2.64, -11.3, -6.7, -3.4], "RPBE": [2.27, 2.27, -7.3, -3.3, -0.6], "log10_prefactor": 16.6}]}]}, "competing_reactions": {"fastest_steps_of_each_reactant_and_ligand": {"Ni(CH2CHCH2)2*": [{"step": "Ni(CH2CHCH2)2* → Ni(CH2CHCH2)* + CH2CHCH2*", "values": "as above"}, {"step": "Ni(CH2CHCH2)2* → Ni(CH2CHCH2)(CH2CHCH)* + H*", "rev-vdW-DF2": [-0.69, 0.81, 5.9, 7.1, 7.9], "r²SCAN+rVV10": [-0.81, 0.82, 5.7, 7.0, 7.8], "optB88-vdW": [-0.68, 0.82, 5.7, 6.9, 7.8], "RPBE": [-0.67, 0.93, 4.5, 6.0, 7.0], "bonds_at_the_saddle": "C–H 1.60 Å", "log10_prefactor": 14.2}, {"step": "Ni(CH2CHCH2)2* + H* → Ni(CH2CHCH2)* + CH3CHCH2*", "rev-vdW-DF2": [-0.81, 1.33, -1.1, 1.3, 3.0], "r²SCAN+rVV10": [-0.86, 1.35, -1.3, 1.1, 2.9], "optB88-vdW": [-0.74, 1.42, -2.1, 0.5, 2.4], "RPBE": [-1.0, 1.34, -1.3, 1.2, 2.9], "bonds_at_the_saddle": "Ni–C 2.51 Å, C–H 1.50 Å", "log10_prefactor": 13.0}, {"step": "Ni(CH2CHCH2)2* → Ni(CH2CHCH2)2(g)", "rev-vdW-DF2": [3.34, 3.34, -18.1, -12.0, -7.8], "r²SCAN+rVV10": [3.45, 3.45, -19.3, -13.0, -8.7], "optB88-vdW": [3.48, 3.48, -19.7, -13.3, -8.9], "RPBE": [2.15, 2.15, -5.4, -1.6, 1.1], "log10_prefactor": 17.3}], "AlI3*": [{"step": "AlI3* → AlI2* + I*, with no saddle by assumption", "note": "Many starts of AlI3* fell apart as they relaxed on the learned potential PET-MAD, so the simulation lets it split and rejoin with no saddle, beside any path that has one. DFT didn't test that.", "reaction_energy_eV": {"rev-vdW-DF2": -0.09, "r²SCAN+rVV10": -0.03, "optB88-vdW": -0.08, "RPBE": -0.24}}, {"step": "AlI3* → AlI2* + I*", "rev-vdW-DF2": [-0.09, 0.25, 10.2, 10.7, 11.0], "r²SCAN+rVV10": [-0.03, 0.33, 9.4, 10.0, 10.4], "optB88-vdW": [-0.08, 0.26, 10.1, 10.6, 10.9], "RPBE": [-0.24, 0.26, 10.1, 10.6, 10.9], "bonds_at_the_saddle": "Al–I 3.53 Å", "log10_prefactor": 12.9}, {"step": "AlI3* → AlI3(g)", "rev-vdW-DF2": [2.92, 2.92, -13.2, -8.0, -4.3], "r²SCAN+rVV10": [3.02, 3.02, -14.2, -8.8, -5.0], "optB88-vdW": [3.01, 3.01, -14.1, -8.7, -5.0], "RPBE": [1.97, 1.97, -3.0, 0.5, 2.9], "log10_prefactor": 17.8}], "H2*": [{"step": "H2* → H2(g)", "values": "as above"}, {"step": "H2* → 2 H*", "values": "as above"}], "CH2CHCH2*": [{"step": "CH2CHCH2* → CH2CHCH* + H*", "rev-vdW-DF2": [0.15, 1.32, 1.0, 3.2, 4.8], "r²SCAN+rVV10": [0.07, 1.4, 0.2, 2.6, 4.2], "optB88-vdW": [0.13, 1.33, 1.0, 3.2, 4.8], "RPBE": [0.14, 1.32, 1.0, 3.2, 4.8], "bonds_at_the_saddle": "C–H 1.60 Å", "log10_prefactor": 14.8}]}, "the_precursor_alone": {"about": "One dose and purge of the precursor on the clean face at 400 °C, in rev-vdW-DF2's simulation.", "gases_given_off_less_taken_up_per_nm2": {"H2(g)": 5.6, "Ni(CH2CHCH2)2(g)": -3.0, "C2H2(g)": 0.81, "CH3CHCH2(g)": 0.37}, "left_on_each_nm2": {"CHCHCH*": 4.2, "C*": 0.72, "CH2CCH*": 0.41, "Ni*": 0.34, "Al(CH2CHCH2)*": 0.32, "CH*": 0.084}, "one_of_its_routes": "Ni2Al3(s) + Ni(CH2CHCH2)2(g) → 3 NiAl(s) + 2 CHCHCH* + 2 H2(g)", "steps": [{"step": "Ni(CH2CHCH2)2(g) → Ni(CH2CHCH2)2*", "values": "as above"}, {"step": "Ni(CH2CHCH2)2* → Ni(CH2CHCH2)* + CH2CHCH2*", "values": "as above"}, {"step": "Ni(CH2CHCH2)* → Ni(CH2CHCH)* + H*", "values": "as above"}, {"step": "Ni(CH2CHCH)* → Ni* + CH2CHCH*", "values": "as above"}, {"step": "CH2CHCH2* → CH2CHCH* + H*", "values": "as above"}, {"step": "CH2CHCH* → CHCHCH* + H*", "times": "2", "values": "as above"}, {"step": "2 H* → H2*", "times": "2", "values": "as above"}, {"step": "H2* → H2(g)", "times": "2", "values": "as above"}, {"step": "Ni* → Ni(s)", "values": "as above"}, {"step": "Ni2Al3(s) → 2 NiAl(s) + Al*", "reaction_energy_eV": {"rev-vdW-DF2": 0.41, "r²SCAN+rVV10": 0.47, "optB88-vdW": 0.44, "RPBE": 0.33}}, {"step": "1/3 Ni(s) + Al* → 1/3 NiAl3(s)", "times": "3", "reaction_energy_eV": {"rev-vdW-DF2": -0.47, "r²SCAN+rVV10": -0.54, "optB88-vdW": -0.41, "RPBE": -0.43}}, {"step": "1/2 NiAl3(s) → 1/2 NiAl(s) + Al*", "times": "2", "reaction_energy_eV": {"rev-vdW-DF2": 0.09, "r²SCAN+rVV10": 0.14, "optB88-vdW": 0.04, "RPBE": 0.05}}]}, "by_thermodynamics": {"about": "Each reactant's most favourable overall reaction by itself or with the film, whatever its rate, among the calculated solids and this network's gases, by rev-vdW-DF2's free energy at 300 °C.", "Ni(CH2CHCH2)2": {"reaction": "Ni2Al3(s) + Ni(CH2CHCH2)2(g) → 3 NiAl(s) + 7/2 C(s) + 5/2 CH4(g)", "electronic energy, and free energy at 200, 300 and 400 °C with each gas at 1 bar, in eV": {"rev-vdW-DF2": [-4.69, -5.51, -5.67, -5.83], "r²SCAN+rVV10": [-4.87, -5.7, -5.86, -6.01], "optB88-vdW": [-4.6, -5.43, -5.59, -5.74], "RPBE": [-4.11, -4.94, -5.1, -5.25]}, "agreement": "The functionals agree on the sign at 300 °C, where they differ by up to 0.76 eV, or 14% of its mean size."}, "AlI3": "none", "H2": "none"}, "decomposition_in_the_gas": {"method": "Single points in Gaussian bases in our DFT code, on PBE0-D3(BJ) structures, for the single steps that a search with the learned potential OrbMol-v2 found likeliest. Saddles have transition-state theory's rates, and bonds that break without one a ceiling, from rejoining at every collision. The rates are for 10 Pa of the vapour in 100 Pa of N2, and are forward ones alone, so less is lost where the products rejoin. Surfaces, chains and routes of several steps aren't counted, and can be far faster. Against 5 measured rates of silanes' and aluminium alkyls' eliminations at high pressure, the rates were off by a mean factor of 18.1 in ωB97M-V, 19.8 in PBE0-D3(BJ) and 86.0 in r²SCAN-D4. As free-energy barriers, in ωB97M-V, 8 differences between them of over 0.2 eV (0.68 on average) were 29% off, and 100% had the right sign. So ωB97M-V missed our pass mark (tenfold, with differences under 50% off and 85% right in sign). No transition metal's rate was checked, nor the slowing at low pressure. These rates aren't in the simulation.", "Ni(CH2CHCH2)2": {"fastest_at_400_°C": "Ni(CH2CHCH2)2 → Ni + CH2CHCH2CH2CHCH2", "doubts": ["Some of these results are doubtful; see the notes after them."], "log10 of a ceiling on the calculated channels' forward rate per second at 200, 300 and 400 °C": {"ωB97M-V": [-9.1, -4.5, -1.2], "PBE0-D3(BJ)": [-11.0, -6.0, -2.5], "r²SCAN-D4": [-18.6, -11.8, -7.0], "ωB97M(2)": [-25.7, -17.7, -12.1], "CCSD(T)": [-18.4, -12.1, -7.7]}, "notes_on_the_results": {"doubts": ["The fastest channel, Ni(CH2CHCH2)2 → Ni + CH2CHCH2CH2CHCH2, needs a change of spin, so its real rate may be lower by many powers of ten.", "ωB97M-V's energy of Ni(CH2CHCH2)2 → Ni + CH2CHCH2CH2CHCH2 is 84 kJ/mol below CCSD(T)'s 334 (both electronic), so the main value is unsure.", "The energy of Ni(CH2CHCH2)2 → Ni + CH2CHCH2CH2CHCH2 by ωB97M(2) lies 66 kJ/mol outside the other functionals' 250 to 357 (all electronic). Either side may be wrong."]}}, "AlI3": {"fastest_at_400_°C": "AlI3 → AlI2 + I", "log10 of a ceiling on the calculated channels' forward rate per second at 200, 300 and 400 °C": {"ωB97M-V": [-21.0, -15.3, -11.3], "PBE0-D3(BJ)": [-20.9, -15.2, -11.2], "r²SCAN-D4": [-20.4, -14.8, -10.9], "ωB97M(2)": [-22.0, -16.1, -12.0], "CCSD(T)": [-21.9, -16.1, -12.0]}, "notes_on_the_results": {"doubts": ["The splitting of Al2I6 isn't counted as decomposition. In ωB97M-V, 14.1% of the formula units in 10 Pa are single AlI3 at 100 °C, and 100% at 400 °C. The total lacks their reactions with each other, and the oligomers' own channels."]}}, "H2": {"fastest_at_400_°C": "H2 → 2 H", "log10 of a ceiling on the calculated channels' forward rate per second at 200, 300 and 400 °C": {"ωB97M-V": [-39.8, -31.6, -25.8], "PBE0-D3(BJ)": [-38.0, -30.1, -24.5], "r²SCAN-D4": [-39.4, -31.3, -25.6], "ωB97M(2)": [-39.8, -31.6, -25.8], "CCSD(T)": [-40.2, -31.9, -26.1]}}}}, "simulated_growth": {"about": "Simulated every 25 °C. Growth is the metal's atoms a nm² in the last cycle, and counts from 0.15. It's unlimited, as in chemical vapour deposition, if it's over 30 or if a dose of the precursor by itself still deposits over a quarter as much after 200 to 1,900 s of it, on the shared steps, which lack any traps or routes that this cycle's add. That deposit may then still be changing, by tenfold or more. What one reactant deposits otherwise is named at about that share, and etching is a net loss of the metal. Such rates assume an endless supply of gas. Self-limited growth needn't be saturated, since the cycle may clear the residues that stop a reactant by itself. A window is where growth is self-limited, the metal's share of the deposit is within 9 at.% of the film's, the precursor doesn't go on depositing with its residues, and no foreign solid is named. One is named only if it's favoured at the end of every dose (in unlimited growth, of the precursor's), among the elements and the incomplete set of compounds, nearly all binary, that were calculated. The face also has to hold over one atom a nm² of each of its foreign elements, even if only in whole ligands, so a solid may be favoured within a window too. Of several, the one that gains most for each of its atoms is named, though another may be more stable. All four functionals put every checked deposition from a halide, a carbonyl or RuO4 too far uphill, by about half of its enthalpy's mean size, so a lack of growth, or etching, may be false even where they agree.", "doubt": "Any metal from the precursor by itself grows at this compound face's rates, though it would soon cover the face, so such growth may be false. As the precursor lands, a ligand already lets go of much of its hold on the metal, so its binding includes that, and its first barriers aren't those of the whole molecule. Whether a search finds such a form is partly chance, and can make similar precursors' binding differ by over 2 eV. The precursor's carbon has no sink in the model's main runs, so any that stays shuts the face, and limits the growth by assumption. A lack of deposition by the precursor alone, or a window's upper end, is therefore no sign that it's stable. In the other limit, if its carbon can also become graphite with no barrier, which may be too easy, the precursor alone first goes on depositing at 375 °C in rev-vdW-DF2. Only bare C atoms and chains become graphite, so any other fragments can jam the face, and delay that by over 100 K. At 350 °C in optB88-vdW, where no growth is given, Ni starts to deposit within 200 more cycles, though perhaps not as the pure film. A functional was run so long at one temperature at most, so growth may start late at others too. Near or below the simulated amounts of C*, DFT's layers rebuild the face or react, so their saturation is unsure, and a real face may go on reacting.", "rev-vdW-DF2": {"outcomes": {"50 °C": "no growth of Ni2Al3", "75 to 350 °C": "no growth of Ni2Al3, with solid C favoured", "375 to 525 °C": "self-limited growth, off the film's composition, with solid C favoured", "550 °C": "self-limited growth, off the film's composition, with solid C favoured; the precursor by itself deposits more if its residues can form Ni3C (which is unstable to its elements at 300 °C, and so stands for an impure film)", "575 °C": "unlimited growth, off the film's composition, with solid C favoured; the precursor by itself deposits more if its residues can form Ni3C (which is unstable to its elements at 300 °C, and so stands for an impure film)", "600 to 625 °C": "unlimited growth, off the film's composition, with solid C favoured; a dose converts or removes nearly all of the main solid within reach, so the amounts may depend on that assumed depth; the precursor by itself deposits more if its residues can form Ni3C (which is unstable to its elements at 300 °C, and so stands for an impure film)", "650 °C": "unlimited growth, off the film's composition, with solid C favoured; the precursor by itself deposits more if its residues can form Ni3C (which is unstable to its elements at 300 °C, and so stands for an impure film)"}, "°C": [100, 150, 200, 250, 300, 350, 400], "Ni in a cycle": [0, 0, 0.022, 0.0099, 0.044, 0.085, 1.1], "Al in a cycle": [0, 0, 0, 0, 0.0084, 0.043, 0.064], "Ni from the precursor alone, with no sink for its carbon": [0, 0, 0, 0, 0, 0.0071, 0], "Ni from the precursor alone, if its residues can form solids, and its carbon graphite, with no barrier": [0, 0, 0, 0, 0, 0.019, 1.1], "still_changing_in_the_last_cycle": "200 to 375 °C", "earlier_cycles_that_did_grow_where_the_last_doesn't,_if_ten_or_more": {"350 °C": 55}, "C left in broken ligands by its first dose": [6.4, 7.3, 15, 15, 15, 15, 15], "at_350_°C_where_the_cycles_give_no_growth": {"left_on_each_nm2": {"Ni*": 5.6, "CH*": 4.0, "NiI2*": 3.2, "C*": 0.49}, "most_limiting_step": "CH2CHCH* → C2H2* + CH2*, in the dose and purge of H2. Its barrier on the bare face is 1.13 eV. Made ten times faster both ways, it raises the growth a few cycles later from 0.088 to 0.31, the most of 24 tried that pile up no residue. Over the last 20 of 200 more cycles the mean growth is 0.38 with that haste, and 0.078 without."}}, "r²SCAN+rVV10": {"outcomes": {"50 °C": "no growth of Ni2Al3", "75 to 375 °C": "no growth of Ni2Al3, with solid C favoured", "400 to 600 °C": "self-limited growth, off the film's composition, with solid C favoured", "625 to 650 °C": "unlimited growth, off the film's composition, with solid C favoured; the precursor by itself deposits more if its residues can form Ni3C (which is unstable to its elements at 300 °C, and so stands for an impure film)"}, "°C": [100, 150, 200, 250, 300, 350, 400], "Ni in a cycle": [0, 0, 0, 0.0053, 0.033, 0.025, 0.33], "Al in a cycle": [0, 0, 0, 0, 0, 0, 0.012], "Ni from the precursor alone, with no sink for its carbon": [0, 0.012, 0, 0, 0, 0, 0], "Ni from the precursor alone, if its residues can form solids, and its carbon graphite, with no barrier": [0, 0.012, 0, 0, 0, 0, 0.042], "still_changing_in_the_last_cycle": "100 and 350 to 400 °C", "earlier_cycles_that_did_grow_where_the_last_doesn't,_if_ten_or_more": {"375 °C": 52}, "C left in broken ligands by its first dose": [2.9, 6.5, 12, 15, 15, 14, 14], "at_375_°C_where_the_cycles_give_no_growth": {"left_on_each_nm2": {"Ni*": 7.6, "CH*": 4.3, "NiI2*": 3.3, "C*": 0.072}, "most_limiting_step": "CH2CHCH* → C2H2* + CH2*, in the dose and purge of Ni(CH2CHCH2)2. Its barrier on the bare face is 1.10 eV. Made ten times faster both ways, it raises the growth a few cycles later from 0.18 to 0.64, the most of 15 tried that pile up no residue. Over the last 20 of 200 more cycles the mean growth is 0.65 with that haste, and 0.2 without."}}, "optB88-vdW": {"outcomes": {"50 to 350 °C": "no growth of Ni2Al3, with solid C favoured", "375 to 550 °C": "self-limited growth, off the film's composition, with solid C favoured", "575 °C": "self-limited growth, off the film's composition, with solid C favoured; the precursor by itself deposits more if its residues can form Ni3C (which is unstable to its elements at 300 °C, and so stands for an impure film)", "600 to 650 °C": "unlimited growth, off the film's composition, with solid C favoured; the precursor by itself deposits more if its residues can form Ni3C (which is unstable to its elements at 300 °C, and so stands for an impure film)"}, "°C": [100, 150, 200, 250, 300, 350, 400], "Ni in a cycle": [0, 0, 0.035, 0, 0.01, 0.061, 1.1], "Al in a cycle": [0, 0, 0, 0, 0, 0.014, 0.045], "Ni from the precursor alone, with no sink for its carbon": [0.024, 0, 0, 0, 0, 0, 0.015], "Ni from the precursor alone, if its residues can form solids, and its carbon graphite, with no barrier": [0.024, 0, 0, 0, 0, 0.015, 1.1], "still_changing_in_the_last_cycle": "200 and 300 to 350 °C", "earlier_cycles_that_did_grow_where_the_last_doesn't,_if_ten_or_more": {"325 °C": 23, "350 °C": 46}, "C left in broken ligands by its first dose": [6.4, 7.6, 15, 15, 15, 15, 15], "at_350_°C_where_the_cycles_give_no_growth": {"left_on_each_nm2": {"Ni*": 12, "CH*": 3.9, "NiI2*": 3.2, "C*": 0.93}, "Ni in a cycle, as the mean of the last 20 of 200 more": 0.19, "most_limiting_step": "Ni(CH2CHCH2)* + H* → Ni* + CH3CHCH2*, in the dose and purge of H2. Its barrier on the bare face is 1.27 eV. Made ten times faster both ways, it raises the growth a few cycles later from 0.14 to 0.52, the most of 29 tried that pile up no residue. Over the last 20 of 200 more cycles the mean growth is 0.54 with that haste, and 0.19 without. It makes a bare adatom, which real growth may not need."}}, "RPBE": {"outcomes": {"50 to 200 °C": "no growth of Ni2Al3", "225 to 400 °C": "no growth of Ni2Al3, with solid C favoured", "425 to 450 °C": "self-limited growth, off the film's composition, with solid C favoured", "475 to 575 °C": "unlimited growth, off the film's composition, with solid C favoured", "600 to 625 °C": "unlimited growth, off the film's composition, with solid C favoured; the precursor by itself deposits more if its residues can form Ni3C (which is unstable to its elements at 300 °C, and so stands for an impure film)", "650 °C": "etching, with solid C favoured; a dose converts or removes nearly all of the main solid within reach, so the amounts may depend on that assumed depth"}, "°C": [100, 150, 200, 250, 300, 350, 400], "Ni in a cycle": [0, 0, 0, 0, -0.0098, 0, 0.061], "Al in a cycle": [0, 0, 0, 0, -0.015, 0, 0.055], "Ni from the precursor alone, with no sink for its carbon": [0, 0.026, 0, 0, 0, 0, 0], "Ni from the precursor alone, if its residues can form solids, and its carbon graphite, with no barrier": [0, 0.026, 0, 0, 0, 0, 0.25], "still_changing_in_the_last_cycle": "325 and 375 to 400 °C", "C left in broken ligands by its first dose": [3.7, 6.7, 7.8, 9.9, 10, 9.5, 5.8], "at_400_°C_where_the_cycles_give_no_growth": {"left_on_each_nm2": {"Ni*": 9.8, "CH*": 4.0, "NiI2*": 2.8, "NiI*": 0.46}, "most_limiting_step": "None was confirmed. Making I* → I(g) ten times faster both ways raises the growth a few cycles later from 0.063 to 0.67, the most of 18 tried that pile up no residue, but that gain fades. Over the last 20 of 200 more cycles the mean growth is 0.075 with that haste, and 0.072 without. No other step was followed so long."}}, "rev-vdW-DF2, if every adsorbate crowds every other": {"50 to 75 °C": "no growth of Ni2Al3", "100 to 350 °C": "no growth of Ni2Al3, with solid C favoured", "375 to 625 °C": "unlimited growth, off the film's composition, with solid C favoured", "650 °C": "unlimited growth, off the film's composition, with solid C favoured; the precursor by itself deposits more if its residues can form Ni3C (which is unstable to its elements at 300 °C, and so stands for an impure film)"}, "rev-vdW-DF2, if a metal atom can join or leave the film with one halogen, as at a kink": {"50 °C": "no growth of Ni2Al3", "75 to 350 °C": "no growth of Ni2Al3, with solid C favoured", "375 to 525 °C": "self-limited growth, off the film's composition, with solid C favoured", "550 °C": "self-limited growth, off the film's composition, with solid C favoured; the precursor by itself deposits more if its residues can form Ni3C (which is unstable to its elements at 300 °C, and so stands for an impure film)", "575 °C": "unlimited growth, off the film's composition, with solid C favoured; the precursor by itself deposits more if its residues can form Ni3C (which is unstable to its elements at 300 °C, and so stands for an impure film)", "600 to 625 °C": "unlimited growth, off the film's composition, with solid C favoured; a dose converts or removes nearly all of the main solid within reach, so the amounts may depend on that assumed depth; the precursor by itself deposits more if its residues can form Ni3C (which is unstable to its elements at 300 °C, and so stands for an impure film)", "650 °C": "unlimited growth, off the film's composition, with solid C favoured; the precursor by itself deposits more if its residues can form Ni3C (which is unstable to its elements at 300 °C, and so stands for an impure film)"}}, "one_simulated_cycle": {"about": "Cycle 100 of rev-vdW-DF2's simulation at 400 °C, on each nm². Only the largest amounts are given.", "doses": [{"dose": "Ni(CH2CHCH2)2", "gases_given_off_less_taken_up": {"H2(g)": 4.8, "Ni(CH2CHCH2)2(g)": -1.4, "C2H2(g)": 0.69}, "left_after_its_purge": {"Ni*": 12, "C*": 4.1, "NiI2*": 3.2, "CHCHCH*": 2.0, "CH*": 0.7, "CH2CCH*": 0.21}, "change_in_solids": {"Ni(s)": 1.4}}, {"dose": "AlI3", "gases_given_off_less_taken_up": {"C2H2(g)": 1.5, "H2(g)": 0.36, "AlI3(g)": -0.064, "I2(g)": 0.061, "I(g)": 0.03}, "left_after_its_purge": {"Ni*": 12, "C*": 4.8, "NiI2*": 3.2, "CH*": 1.5, "CHCHCH*": 0.62, "CH2CCH*": 0.1}, "change_in_solids": {"Ni(s)": -0.21, "Ni3Al(s)": 0.064}}, {"dose": "H2", "gases_given_off_less_taken_up": {"H2(g)": -5.0, "CH3(g)": 1.7, "Ni(CH2CHCH2)2(g)": 0.35, "CH4(g)": 0.15, "C2H2(g)": 0.11, "C2H4(g)": 0.016, "I(g)": 0.012}, "left_after_its_purge": {"Ni*": 12, "CH*": 4.0, "NiI2*": 3.2, "C*": 0.26}, "change_in_solids": {"Ni(s)": -0.34}}]}, "simulated_window_up_to_400_°C": {"rev-vdW-DF2": "none", "r²SCAN+rVV10": "none", "optB88-vdW": "none", "RPBE": "none", "agreement": "No functional has one.", "rev-vdW-DF2, if every adsorbate crowds every other": "none", "rev-vdW-DF2, if the steps whose tops weren't found have no barrier": "none", "rev-vdW-DF2, if a metal atom can join or leave the film with one halogen, as at a kink": "none", "self-limited growth, without the window's other conditions": {"rev-vdW-DF2": "375 to 400 °C", "r²SCAN+rVV10": "400 °C", "optB88-vdW": "375 to 400 °C", "RPBE": "none"}}}